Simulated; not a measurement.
{"material": "amorphous Al₀.₉Y₀.₁O₀.₉₁N₀.₃₉ on GaN", "family": "amorphous insulators on GaN and silicon carbide", "design": {"channel": "GaN", "host": "Al", "guest": "Y", "share": 0.1, "nitrogen": 0.3}, "what": "one cell of amorphous Al₀.₉Y₀.₁O₀.₉₁N₀.₃₉", "formula": "Al50Y6N22O51", "method": "Quenched from the melt with the learned potential PET-MAD, which also gave the vibrations, and relaxed with its cell in r²SCAN (our DFT code). The gap with vibrations is from one snapshot, so its difference from the gap at rest is noisy. A gap is at Γ. It passes over one filled level for every 20 anions, and up to as many empty ones that are spread over fewer than ten atoms. Our DFT code is version 0.2.0, and VASP is version 6.6.1, in our patched build r10. PET-MAD gives forces in two ways, as the gradient of its energy and by a quicker direct prediction, which needn't agree with it. This cell was quenched with the gradient, and the glasses in the method's own check against measurements with the direct forces. The optical permittivity is from r²SCAN in VASP.", "check_against_measurements": {"summary": "Barriers for holes were compared with 18 photoemission values from three groups, mostly of simple oxides on GaN. A change of insulator within one group's values was 0.63 eV off, against 1.03 eV for predicting no change, but among the metal oxides alone it was hardly better than predicting no change. Barriers for electrons failed the same check (1.6 eV off, no better than no change), and oxynitrides, the interface's own dipole and the other properties are unchecked.", "properties": {"barrier for holes": {"bar": "missed, with an error in a change of 0.63 eV, where 0.5 was allowed and predicting no change gives 1.03", "least_change_taken_as_resolved": "0.65 eV"}}, "failed": {"barrier for electrons": "an error in a change of 1.63 eV, against a bar of 0.50 and 1.60 for predicting no change"}}, "known_limit": "Against 12 measured cases on GaN and SiC, ten of this method's conduction edges were within about 0.8 eV, as often high as low. MgO's was about 3 eV too low, and that of an oxide of Al and Ti 1.5 eV too high. So a change in the barrier for electrons between insulators was no better than predicting none.", "caveats": ["By our own rule, a cell is partly crystallised if its cations' strongest Bragg peak is over half a perfect crystal's. Glassy ones have 0.15 to 0.4 of it, and some lie between.", "The hybrid's gaps of these glasses can miss those of real films by about 2 eV either way. Silica's is 9.9 eV against a measured 8.9 (Afanas'ev and Stesmans, 2000), and MgO's barriers on GaN are 2.3 eV for holes and 0.1 for electrons, against a measured 1.2 and 2.8 (Supardan and colleagues, 2019)."], "quench_ps": 13.8, "partly_crystallised": false, "density_g_cm3": 3.238, "optical_permittivity_zz": 3.319, "gap_ev": {"r2scan": 3.412, "hse06": 4.256, "dielectric_dependent_pbe0": 5.426, "dielectric_dependent_pbe0_with_vibrations": 5.115}, "cations": {"Al": {"anions_around": 4.18, "median_bond_angstrom": 1.823}, "Y": {"anions_around": 6.667, "median_bond_angstrom": 2.329}}, "largest_force_left_ev_angstrom": 0.027, "structure_from_learned_potential": {"lattice_angstrom": [[11.547, 0.0, 0.0], [0.0, 11.547, 0.0], [0.0, 0.0, 11.547]], "sites_fractional": [["Al", 0.3182, 0.4157, 0.004], ["Al", 0.0379, 0.1965, 0.0926], ["Al", 0.66, 0.5742, 0.5525], ["O", 0.9943, 0.2463, 0.9515], ["O", 0.3028, 0.1759, 0.6437], ["Al", 0.2939, 0.8925, 0.6377], ["Al", 0.0144, 0.4051, 0.2457], ["O", 0.0213, 0.5127, 0.5111], ["Al", 0.4192, 0.7356, 0.4458], ["Y", 0.219, 0.4968, 0.491], ["O", 0.9109, 0.9753, 0.8831], ["Al", 0.5147, 0.2047, 0.2062], ["O", 0.7486, 0.1136, 0.9483], ["O", 0.2976, 0.6724, 0.0325], ["Al", 0.1329, 0.9551, 0.1359], ["N", 0.0953, 0.3516, 0.7334], ["Al", 0.9687, 0.2635, 0.6568], ["O", 0.3561, 0.2309, 0.1703], ["N", 0.5749, 0.6841, 0.451], ["O", 0.5898, 0.43, 0.5426], ["O", 0.6284, 0.6521, 0.9531], ["N", 0.9474, 0.9648, 0.6283], ["Al", 0.7904, 0.4414, 0.2354], ["Al", 0.7357, 0.6518, 0.069], ["Al", 0.1682, 0.1048, 0.6367], ["N", 0.983, 0.7392, 0.3822], ["O", 0.371, 0.0404, 0.379], ["Al", 0.4034, 0.1307, 0.7625], ["O", 0.8486, 0.7158, 0.1651], ["Al", 0.2928, 0.1757, 0.0381], ["N", 0.1262, 0.0963, 0.7898], ["N", 0.4074, 0.137, 0.9305], ["Al", 0.8677, 0.4262, 0.4578], ["N", 0.6043, 0.1704, 0.3403], ["O", 0.8501, 0.0494, 0.3956], ["O", 0.1884, 0.8258, 0.7261], ["Al", 0.7501, 0.1273, 0.1089], ["N", 0.4445, 0.6955, 0.8307], ["O", 0.4744, 0.2411, 0.4983], ["O", 0.2941, 0.4883, 0.8693], ["O", 0.4778, 0.0439, 0.1624], ["O", 0.7951, 0.8731, 0.0252], ["Al", 0.7912, 0.4379, 0.7413], ["Al", 0.9771, 0.0405, 0.763], ["O", 0.7196, 0.0006, 0.2038], ["O", 0.583, 0.9334, 0.936], ["Al", 0.3048, 0.6402, 0.8771], ["Al", 0.7044, 0.0502, 0.3508], ["Al", 0.5422, 0.4623, 0.1511], ["Y", 0.2785, 0.6239, 0.227], ["Al", 0.6473, 0.8312, 0.4613], ["Al", 0.1165, 0.2461, 0.8563], ["Al", 0.9484, 0.9075, 0.0158], ["O", 0.1459, 0.5733, 0.6777], ["O", 0.2354, 0.9277, 0.2505], ["Y", 0.5739, 0.2883, 0.9131], ["O", 0.2112, 0.982, 0.5412], ["Y", 0.5264, 0.853, 0.7498], ["O", 0.5353, 0.4443, 0.7943], ["O", 0.9355, 0.7451, 0.7472], ["Al", 0.01, 0.4776, 0.663], ["O", 0.9046, 0.4033, 0.1283], ["O", 0.1469, 0.6612, 0.8805], ["Al", 0.7612, 0.8502, 0.1812], ["Al", 0.8158, 0.4518, 0.008], ["N", 0.7034, 0.587, 0.7203], ["O", 0.4704, 0.4088, 0.0242], ["N", 0.8691, 0.3777, 0.6129], ["Al", 0.3925, 0.9459, 0.2486], ["Al", 0.5947, 0.3268, 0.4041], ["O", 0.9727, 0.3246, 0.3753], ["Al", 0.3298, 0.2772, 0.532], ["Al", 0.5582, 0.7032, 0.2778], ["N", 0.976, 0.9177, 0.181], ["O", 0.3681, 0.9038, 0.0234], ["N", 0.7698, 0.3579, 0.885], ["N", 0.1024, 0.8653, 0.9988], ["Y", 0.2326, 0.9613, 0.8896], ["Al", 0.8364, 0.6413, 0.81], ["N", 0.4384, 0.8045, 0.297], ["Al", 0.7418, 0.9573, 0.9055], ["O", 0.7419, 0.8163, 0.3404], ["Al", 0.2296, 0.4411, 0.7375], ["Al", 0.1451, 0.7203, 0.0209], ["N", 0.8985, 0.1525, 0.1535], ["Al", 0.5003, 0.0997, 0.4373], ["Al", 0.5726, 0.5893, 0.8238], ["O", 0.1271, 0.5107, 0.3093], ["O", 0.2316, 0.2956, 0.9562], ["Al", 0.4954, 0.3761, 0.6625], ["O", 0.2808, 0.4496, 0.1494], ["Al", 0.9824, 0.7635, 0.2259], ["Al", 0.9709, 0.0456, 0.4974], ["O", 0.8948, 0.1737, 0.7564], ["Al", 0.8467, 0.8581, 0.6737], ["N", 0.1617, 0.0925, 0.0633], ["Al", 0.8515, 0.221, 0.8937], ["O", 0.3119, 0.6325, 0.4162], ["O", 0.5191, 0.3644, 0.269], ["N", 0.3399, 0.411, 0.6235], ["O", 0.7265, 0.8868, 0.7674], ["Al", 0.8375, 0.7265, 0.4345], ["O", 0.7402, 0.3797, 0.3673], ["O", 0.6244, 0.2196, 0.0983], ["Al", 0.9435, 0.0505, 0.2652], ["O", 0.4041, 0.8109, 0.5747], ["O", 0.6373, 0.7546, 0.153], ["O", 0.1015, 0.6867, 0.1615], ["O", 0.5137, 0.234, 0.7334], ["N", 0.3819, 0.9748, 0.7433], ["Al", 0.4735, 0.0143, 0.0083], ["O", 0.9226, 0.5235, 0.7748], ["O", 0.7675, 0.8009, 0.5546], ["N", 0.698, 0.4981, 0.1231], ["Al", 0.0875, 0.2303, 0.4122], ["O", 0.9068, 0.5117, 0.3089], ["O", 0.7963, 0.5813, 0.4807], ["Al", 0.2142, 0.0063, 0.3861], ["O", 0.111, 0.298, 0.19], ["Y", 0.4819, 0.7501, 0.0294], ["O", 0.8405, 0.6008, 0.9607], ["N", 0.0743, 0.0751, 0.3588], ["Al", 0.2566, 0.3251, 0.2427], ["O", 0.4806, 0.5969, 0.1936], ["N", 0.2355, 0.3054, 0.4046], ["Al", 0.0924, 0.7108, 0.7466], ["Al", 0.0159, 0.5911, 0.3802], ["N", 0.0495, 0.1761, 0.5577], ["O", 0.6049, 0.9787, 0.4601]]}, "structure_after_r2scan": {"lattice_angstrom": [[11.33, -0.208, -0.14], [-0.208, 11.95, 0.05], [-0.14, 0.05, 11.393]], "sites_fractional": [["Al", 0.3184, 0.4131, 0.0061], ["Al", 0.0385, 0.1935, 0.0926], ["Al", 0.6585, 0.5763, 0.5522], ["O", 0.9956, 0.246, 0.9505], ["O", 0.3028, 0.1781, 0.6436], ["Al", 0.2877, 0.8984, 0.632], ["Al", 0.0166, 0.4025, 0.2451], ["O", 0.0228, 0.5126, 0.5101], ["Al", 0.4155, 0.7388, 0.4457], ["Y", 0.2213, 0.4908, 0.4894], ["O", 0.9071, 0.9791, 0.8822], ["Al", 0.5156, 0.2004, 0.2086], ["O", 0.7443, 0.1124, 0.9434], ["O", 0.3039, 0.6767, 0.0347], ["Al", 0.132, 0.9574, 0.1344], ["N", 0.095, 0.3536, 0.7332], ["Al", 0.9667, 0.2669, 0.6532], ["O", 0.3569, 0.2278, 0.1713], ["N", 0.5728, 0.6896, 0.4572], ["O", 0.5902, 0.4313, 0.5457], ["O", 0.6293, 0.6566, 0.9529], ["N", 0.9458, 0.9704, 0.6301], ["Al", 0.7887, 0.4355, 0.2353], ["Al", 0.7365, 0.647, 0.0712], ["Al", 0.1651, 0.1077, 0.6357], ["N", 0.9895, 0.7335, 0.383], ["O", 0.3744, 0.0344, 0.3824], ["Al", 0.4057, 0.1322, 0.7611], ["O", 0.8516, 0.7185, 0.161], ["Al", 0.2941, 0.1733, 0.0365], ["N", 0.125, 0.1027, 0.7904], ["N", 0.4057, 0.1327, 0.9293], ["Al", 0.8707, 0.4292, 0.4579], ["N", 0.6085, 0.1664, 0.3441], ["O", 0.8498, 0.0441, 0.3923], ["O", 0.1842, 0.8271, 0.7203], ["Al", 0.747, 0.1213, 0.106], ["N", 0.4428, 0.6953, 0.8245], ["O", 0.4776, 0.2368, 0.498], ["O", 0.2896, 0.4917, 0.8768], ["O", 0.4724, 0.0423, 0.1631], ["O", 0.7896, 0.8734, 0.0221], ["Al", 0.791, 0.44, 0.7398], ["Al", 0.9708, 0.0494, 0.763], ["O", 0.7147, 0.9948, 0.2001], ["O", 0.5782, 0.9334, 0.9349], ["Al", 0.3033, 0.6387, 0.8792], ["Al", 0.7019, 0.0466, 0.3471], ["Al", 0.5398, 0.4604, 0.1595], ["Y", 0.2823, 0.6179, 0.226], ["Al", 0.6545, 0.8315, 0.4623], ["Al", 0.1172, 0.2469, 0.8542], ["Al", 0.945, 0.9061, 0.0134], ["O", 0.1524, 0.5721, 0.682], ["O", 0.2319, 0.9298, 0.2532], ["Y", 0.5726, 0.2929, 0.9191], ["O", 0.2044, 0.9895, 0.5405], ["Y", 0.5202, 0.8544, 0.7415], ["O", 0.5324, 0.4495, 0.8033], ["O", 0.9352, 0.7472, 0.7507], ["Al", 0.0124, 0.4767, 0.6649], ["O", 0.9023, 0.3988, 0.1284], ["O", 0.1471, 0.6677, 0.8828], ["Al", 0.7636, 0.8483, 0.1799], ["Al", 0.8145, 0.4519, 0.0079], ["N", 0.7033, 0.5855, 0.7203], ["O", 0.4709, 0.4045, 0.0296], ["N", 0.869, 0.38, 0.614], ["Al", 0.3918, 0.9407, 0.2511], ["Al", 0.596, 0.3198, 0.4084], ["O", 0.975, 0.3272, 0.3765], ["Al", 0.3338, 0.2781, 0.5337], ["Al", 0.5573, 0.7018, 0.2821], ["N", 0.9733, 0.9166, 0.1818], ["O", 0.3632, 0.9028, 0.0189], ["N", 0.7712, 0.3578, 0.8833], ["N", 0.0998, 0.8674, 0.998], ["Y", 0.228, 0.9653, 0.8847], ["Al", 0.8386, 0.6388, 0.81], ["N", 0.4362, 0.8004, 0.2918], ["Al", 0.7384, 0.9593, 0.9023], ["O", 0.7472, 0.814, 0.3402], ["Al", 0.2331, 0.442, 0.7396], ["Al", 0.1516, 0.7304, 0.0223], ["N", 0.898, 0.1468, 0.1511], ["Al", 0.5043, 0.0973, 0.443], ["Al", 0.5709, 0.5929, 0.8234], ["O", 0.128, 0.51, 0.3052], ["O", 0.2375, 0.2924, 0.9544], ["Al", 0.4984, 0.3822, 0.6694], ["O", 0.2836, 0.4454, 0.1515], ["Al", 0.9881, 0.7661, 0.2266], ["Al", 0.9699, 0.0488, 0.4974], ["O", 0.8904, 0.1773, 0.7535], ["Al", 0.8493, 0.8595, 0.6778], ["N", 0.159, 0.0926, 0.0639], ["Al", 0.8483, 0.2234, 0.8921], ["O", 0.3093, 0.6316, 0.4195], ["O", 0.5204, 0.3558, 0.2713], ["N", 0.3413, 0.4083, 0.6259], ["O", 0.7212, 0.8898, 0.7623], ["Al", 0.8417, 0.7233, 0.4359], ["O", 0.7403, 0.3771, 0.3701], ["O", 0.6254, 0.2138, 0.0995], ["Al", 0.9426, 0.0469, 0.2618], ["O", 0.3955, 0.8192, 0.569], ["O", 0.6378, 0.7478, 0.1552], ["O", 0.1086, 0.6949, 0.1641], ["O", 0.5144, 0.2426, 0.7374], ["N", 0.3827, 0.9803, 0.7368], ["Al", 0.4706, 0.0134, 0.0072], ["O", 0.9258, 0.5289, 0.7722], ["O", 0.776, 0.7964, 0.5558], ["N", 0.6968, 0.4955, 0.122], ["Al", 0.0866, 0.2312, 0.4079], ["O", 0.9068, 0.5077, 0.3083], ["O", 0.7948, 0.582, 0.4781], ["Al", 0.2138, 0.0116, 0.3843], ["O", 0.1104, 0.2966, 0.1906], ["Y", 0.4875, 0.7615, 0.0232], ["O", 0.8413, 0.5957, 0.9619], ["N", 0.0752, 0.0804, 0.3567], ["Al", 0.2618, 0.3213, 0.2421], ["O", 0.4833, 0.5867, 0.2103], ["N", 0.239, 0.3057, 0.4039], ["Al", 0.0931, 0.7094, 0.7446], ["Al", 0.0192, 0.5903, 0.3759], ["N", 0.0457, 0.1799, 0.556], ["O", 0.6078, 0.9732, 0.4593]]}, "run_times": ["r²SCAN and HSE06 on the channel's crystal in our DFT code (4 atoms): 11 s on 16 vCPUs (Intel Xeon).", "melt and quench of the insulator on the channel with PET-MAD, 10 runs (314 atoms): 881 to 1,999 s each on 16 vCPUs (AMD EPYC, Intel Xeon).", "r²SCAN relaxation of the stack in our DFT code, 10 runs (404 atoms): 421 to 1,087 s each on 16 vCPUs (Intel Xeon).", "melt, quench and vibrations of the glass with PET-MAD, on its energy's gradient, 6 runs (129 atoms): 4,105 to 6,930 s each on 4 vCPUs (AMD EPYC).", "r²SCAN relaxation of the glass in our DFT code, 6 runs (129 atoms): 96 to 263 s each on 16 vCPUs (AMD EPYC, Intel Xeon).", "levels of the glass in our DFT code, once with HSE06 and twice with dielectric-dependent PBE0, 6 runs (129 atoms): 146 to 419 s each on 16 vCPUs (AMD EPYC, Intel Xeon)."]}